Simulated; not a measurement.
{"formula": "Ba3SnO5", "space_group": "I4/mcm", "property": "Raman spectrum", "method": {"name": "harmonic modes at Γ, from force constants, Born charges and Raman tensors by perturbation theory in r²SCAN, with Placzek's formula for a powder's areas at 532 nm and 300 K, off resonance", "program": "The DFT code, with our own scripts for the modes, their symmetries and their areas", "known_error": "In our tests on 40 insulators, half of 110 measured Raman lines were met within 1.4%, and nine in ten within 7%; none of those crystals had an imaginary mode at Γ."}, "notes": ["Strongest means of largest area. Widths aren't calculated, and a narrow line may stand taller.", "Only a few kinds of bond are examined in naming a mode's motion, so it may also stretch others.", "Wavevectors q are in the reciprocal axes of the conventional cell.", "The values leave out spin–orbit coupling.", "The remaining notes are on the crystal's structure and ground state.", "The gap of an oxide of Zn, Cd, In or tetravalent Sn in r²SCAN is often half the real one."], "caution": "Some of these results are doubtful; see the notes after them.", "structure": {"cell": {"a": 7.317, "c": 12.409}, "sites": [["Ba", "4a", 0, 0, 0.25], ["Ba", "8h", 0.1812, 0.6812, 0], ["Sn", "4b", 0, 0.5, 0.25], ["O", "4c", 0, 0, 0], ["O", "16l", 0.1474, 0.6474, 0.3481]], "relaxed_in": "r²SCAN", "starting_structure": "a calculated one from the Alexandria database"}, "values": {"lines_allowed_by_symmetry": 15, "strongest_line_cm-1": null, "strongest_line_percent_of_area": null, "strongest_line_efficiency_1e-9_per_cm_per_sr": null, "total_efficiency_1e-9_per_cm_per_sr": null, "lines": [{"frequency_cm-1": 47, "symmetry": "B1g", "area_percent_of_strongest": null, "kinetic_energy_and_motion": "Ba 100%"}, {"frequency_cm-1": 62, "symmetry": "Eg", "area_percent_of_strongest": null, "kinetic_energy_and_motion": "Ba 76%, Sn 22%"}, {"frequency_cm-1": 73, "symmetry": "Eg", "area_percent_of_strongest": null, "kinetic_energy_and_motion": "Ba 72%, Sn 21%"}, {"frequency_cm-1": 106, "symmetry": "A1g", "area_percent_of_strongest": null, "kinetic_energy_and_motion": "Ba 99%"}, {"frequency_cm-1": 110, "symmetry": "B2g", "area_percent_of_strongest": null, "kinetic_energy_and_motion": "Ba 50%, Sn 40%"}, {"frequency_cm-1": 126, "symmetry": "Eg", "area_percent_of_strongest": null, "kinetic_energy_and_motion": "O 42%, Ba 38%, Sn 20%"}, {"frequency_cm-1": 144, "symmetry": "Eg", "area_percent_of_strongest": null, "kinetic_energy_and_motion": "O 86%; turns SnO₄ groups"}, {"frequency_cm-1": 180, "symmetry": "B2g", "area_percent_of_strongest": null, "kinetic_energy_and_motion": "Ba 46%, Sn 31%, O 23%"}, {"frequency_cm-1": 185, "symmetry": "B1g", "area_percent_of_strongest": null, "kinetic_energy_and_motion": "O 100%; bends SnO₄ groups"}, {"frequency_cm-1": 272, "symmetry": "Eg", "area_percent_of_strongest": null, "kinetic_energy_and_motion": "O 74%, Sn 17%; bends SnO₄ groups"}, {"frequency_cm-1": 296, "symmetry": "B2g", "area_percent_of_strongest": null, "kinetic_energy_and_motion": "O 79%, Sn 18%; bends SnO₄ groups"}, {"frequency_cm-1": 305, "symmetry": "A1g", "area_percent_of_strongest": null, "kinetic_energy_and_motion": "O 100%; bends SnO₄ groups"}, {"frequency_cm-1": 643, "symmetry": "Eg", "area_percent_of_strongest": null, "kinetic_energy_and_motion": "O 88%; stretches Sn–O antisymmetrically"}, {"frequency_cm-1": 665, "symmetry": "B2g", "area_percent_of_strongest": null, "kinetic_energy_and_motion": "O 88%; stretches Sn–O antisymmetrically"}, {"frequency_cm-1": 698, "symmetry": "A1g", "area_percent_of_strongest": null, "kinetic_energy_and_motion": "O 100%; stretches Sn–O symmetrically"}], "optical_modes_by_where_symmetry_allows_them": {"Raman": "3A1g + 2B1g + 4B2g + 6Eg", "infrared": "5A2u + 8Eu", "neither Raman nor infrared": "2A1u + 3A2g + 3B1u + B2u"}, "mean_electronic_permittivity": 3.86}, "ground_state": {"method": "r²SCAN", "program": "dft", "energy_above_hull_meV_per_atom": 111, "magnetic_order": "none"}, "notes_on_the_results": {"notes": ["Its lines under 50 cm⁻¹ aren't counted among the strongest, in the shares or in the efficiencies. They lie close to the laser's own line, and their areas go nearly as the inverse square of an unsure frequency. As calculated, and in percent of the strongest line above 50 cm⁻¹, the area is 19 at 47 cm⁻¹.", "By the unsettled areas, the line of largest area above 50 cm⁻¹, at 698 cm⁻¹ and of symmetry A1g, has an efficiency of 247 × 10⁻⁹ per cm and steradian, and 44% of the area of all the lines above 50 cm⁻¹. Together, they have 564 × 10⁻⁹ per cm and steradian.", "No strongest line or area counts as a value, since the structure is unstable as calculated.", "In the vibration at 698 cm⁻¹, with the largest move of an atom taken as 0.1 Å, the first-order changes of length include +0.10 Å for Sn–O (1.95 Å long) and −0.10 to 0.00 Å for Ba–O (2.59 to 3.10 Å long, and changing most at 2.59).", "For the three strongest lines above 50 cm⁻¹ by the unsettled areas, the sites with at least 15% of the kinetic energy are: O2 (100%) in the A1g line at 698 cm⁻¹; O2 (88%) in the Eg line at 643 cm⁻¹; Ba1 (75%) and Sn (22%) in the Eg line at 62 cm⁻¹. An element's sites are numbered in the structure's order.", "With a least direct gap of only 1.95 eV in r²SCAN, the Raman strengths are rough, and in our test a gap of 1.2 eV gave ZnO the wrong strongest line. They grow fast as a gap narrows, so any error in the gap shows in them, and a laser of 2.33 eV that is near the real gap, or above it, gives other strengths, by resonance.", "An imaginary frequency means that in r²SCAN the crystal would distort along that vibration. Moving the atoms along the vibration at 100i cm⁻¹ would lower the space group to I4cm.", "An imaginary mode, A2u at 100i cm⁻¹, isn't Raman-active, and so isn't among the lines.", "Its harmonic spectrum, by frozen waves, has a mode of 124i cm⁻¹ at the zone-boundary point q = (0, 0, 1), so the crystal may distort at 0 K, and all of this is for the undistorted structure."]}, "run_times": {"this_property": ["r²SCAN DFPT Γ-point phonons, permittivity and Born charges with their ground state (18 atoms, 75 k-points, further k-points of its own for the field's response): 3.1 min on 4 vCPUs (Intel Xeon 6975P-C).", "r²SCAN DFPT Raman tensors and χ⁽²⁾ with their ground state (18 atoms, 4×4×4 k-mesh, further k-points of its own for the field's response): 67 s on 16 vCPUs (AMD EPYC).", "Together these used 30 vCPU-minutes."]}}